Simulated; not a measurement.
{"material": "amorphous B₈₀H₂₀ at 2.102 g/cm³", "family": "covalent amorphous films", "design": {"base": "B", "second": "H", "second_percent": 20, "third": null, "third_percent": 0, "fourth": null, "fourth_percent": 0, "packing": 95}, "nominal_atomic_percent": {"B": 80.0, "H": 20.0}, "method": "One cell of this glass, which learned potentials quenched from the melt and DFT then relaxed. One cell's values scatter about the glass's. Springs hindered gas molecules from forming while it was hot, and where there is Si they also hinder any O from bonding to C or H. The density is an input. So fast a quench leaves far more dangling bonds than a real film has, and the composition may really crystallise or unmix. VASP then calculated the cells in r²SCAN+rVV10 at one k-point, without spin. A cell counts as relaxed if no force is over 0.15 eV/Å. A learned potential proposes how the ions follow a strain or a field, and directions in which it slides are pinned. That can leave one cell's modulus a fifth too high. The moduli are Voigt's averages, an upper bound. Neighbours are counted within 0.4 Å of the sum of their covalent radii but not across four-membered rings, and their means are over the atoms other than hydrogen. The mean bond length averages each kind of bond's median, and leaves out bonds to hydrogen. The formation energy is from the elements' crystals and molecules, whose runs had their own cutoff and k-meshes, with no correction. The electrons' responses are plain r²SCAN's. The spectrum is of independent electrons on a finer mesh, with the empty bands raised by HSE06's shift. The index is at 633 nm, from ε∞ in a finite field, with that spectrum's dispersion. A defect's absorption can pull a cell's index below √ε∞.", "check_against_measurements": {"summary": "Against measurements on deposited films, at their measured densities, this method's mean error, and its root-mean-square error in a change, were: Young's modulus 15% high and 31% (9 cases, and 4 with no value); index 31% high and 76% (10 cases, and 7 with no value); dielectric constant κ 4% low and 23% (13 cases, and 1 with no value). Over amorphous materials of all sorts, they were 1% high and 2% for 50 bond lengths, and 1% high and 13% for 53 coordination numbers. The index did no better than predicting no change. No formation energy or thermal conductivity was compared.", "properties": {"Young's modulus": {"bar": "missed, with an error in a change of 31%, against a bar of 22% and 143% for predicting no change", "least_change_taken_as_resolved": "37%"}, "dielectric constant κ": {"bar": "missed, with an error in a change of 23%, against a bar of 15% and 40% for predicting no change", "least_change_taken_as_resolved": "27%"}, "mean bond length": {"bar": "missed, with an error in a change of 2.7% among films, against a bar of 2% and 22% for predicting no change", "least_change_taken_as_resolved": "4%"}, "mean coordination number": {"bar": "missed, with an error in a change of 13% (15% among films), against a bar of 10% and 69% for predicting no change", "least_change_taken_as_resolved": "17%"}}, "failed": {"refractive index": "an error in a change of 76%, against a bar of 3.5% and 18% for predicting no change"}}, "caution": "Some of these results are doubtful; see the notes after them.", "atoms_in_the_cell": {"B": 91, "H": 23}, "density_g_per_cm3": 2.102, "youngs_modulus_gpa": 278.752, "mean_coordination": 6.088, "mean_bond_length_angstrom": 1.779, "formation_energy_ev_per_atom": 0.126, "pressure_gpa": 4.849, "bulk_modulus_gpa": 149.422, "shear_modulus_gpa": 117.214, "electronic_dielectric_constant": 8.831, "hse06_gap_between_levels_at_gamma_ev": 1.431, "failures": [], "structure_from_the_learned_potential": {"cubic_cell_side_angstrom": 9.265, "positions_angstrom": {"B": [[6.872, 1.265, 7.979], [4.035, 3.934, 4.159], [8.287, 0.859, 6.526], [8.399, 4.228, 4.412], [3.28, 7.69, 2.05], [2.393, 9.219, 2.951], [3.602, 7.734, 3.729], [2.186, 7.516, 7.815], [7.654, 1.814, 5.27], [0.054, 3.341, 3.277], [0.074, 6.631, 3.509], [5.443, 2.832, 4.085], [3.736, 1.322, 7.101], [3.754, 3.978, 1.167], [6.796, 7.495, 3.428], [7.485, 2.943, 8.743], [9.209, 5.627, 4.947], [1.486, 5.748, 4.104], [2.839, 3.72, 5.721], [3.408, 8.987, 7.834], [1.105, 5.761, 2.393], [4.872, 6.642, 8.918], [6.446, 9.046, 8.679], [4.671, 7.597, 1.128], [4.796, 1.209, 1.707], [7.692, 3.484, 5.669], [7.315, 8.531, 0.759], [7.291, 6.787, 0.788], [6.395, 3.62, 2.499], [4.823, 1.198, 3.443], [7.959, 4.235, 2.711], [5.569, 9.091, 0.975], [0.937, 4.159, 4.625], [5.419, 7.342, 6.296], [1.614, 7.96, 6.254], [1.304, 2.889, 5.854], [2.54, 8.566, 4.789], [7.493, 7.581, 8.527], [1.522, 4.134, 3.015], [1.829, 8.446, 1.389], [6.507, 5.995, 8.734], [5.973, 7.49, 7.856], [4.819, 8.443, 8.821], [9.062, 8.23, 3.585], [8.649, 5.72, 2.164], [5.806, 2.824, 8.657], [6.235, 6.026, 4.058], [0.636, 9.204, 2.449], [2.938, 6.235, 2.953], [2.693, 6.804, 4.929], [6.493, 0.946, 6.23], [0.16, 8.953, 5.79], [5.547, 8.926, 5.658], [8.949, 2.48, 6.304], [3.493, 6.026, 8.021], [1.21, 7.463, 0.064], [3.592, 0.201, 5.872], [2.628, 2.803, 7.197], [5.385, 4.698, 3.418], [4.182, 7.477, 7.477], [6.501, 4.44, 6.334], [3.838, 4.863, 2.72], [6.093, 1.956, 2.536], [3.472, 2.288, 1.246], [3.694, 2.3, 4.137], [3.267, 1.402, 2.707], [3.618, 4.273, 7.334], [4.312, 4.669, 5.836], [3.094, 4.735, 9.037], [8.577, 1.94, 7.899], [5.358, 1.896, 7.176], [8.27, 3.753, 7.379], [7.902, 5.742, 3.7], [1.952, 8.962, 8.869], [5.646, 5.809, 5.628], [6.639, 4.378, 8.074], [0.281, 4.283, 1.845], [2.923, 3.284, 2.734], [5.28, 3.639, 7.194], [4.564, 9.065, 4.344], [6.278, 7.672, 1.847], [3.946, 6.34, 6.05], [2.059, 6.714, 1.384], [0.997, 0.052, 4.146], [5.211, 2.87, 1.006], [5.246, 4.669, 1.696], [6.132, 2.715, 5.637], [2.907, 1.909, 5.672], [2.123, 6.084, 9.009], [5.716, 6.136, 1.054], [5.454, 7.543, 4.57]], "H": [[0.787, 1.212, 4.175], [8.429, 6.308, 1.082], [9.262, 2.186, 3.175], [1.161, 0.504, 8.57], [8.37, 7.606, 7.754], [1.759, 2.564, 7.966], [0.075, 7.324, 9.211], [2.753, 1.99, 0.358], [0.15, 1.701, 8.686], [9.014, 6.019, 6.038], [2.615, 0.026, 0.659], [0.234, 7.698, 6.005], [9.104, 4.57, 7.611], [7.777, 1.465, 4.159], [8.233, 9.153, 1.142], [7.723, 8.418, 3.839], [7.143, 1.424, 2.412], [7.878, 3.02, 0.582], [1.677, 1.679, 5.327], [0.265, 0.942, 1.946], [1.191, 9.246, 6.513], [0.476, 3.825, 0.78], [1.618, 4.896, 8.873]]}}, "structure_relaxed_by_dft": {"cubic_cell_side_angstrom": 9.265, "positions_angstrom": {"B": [[6.992, 1.049, 7.871], [3.874, 3.893, 4.137], [8.272, 0.781, 6.491], [8.322, 4.262, 4.425], [3.341, 7.604, 2.021], [2.549, 9.026, 2.902], [3.659, 7.676, 3.731], [2.203, 7.634, 7.739], [7.681, 1.735, 5.228], [9.219, 3.358, 3.262], [0.019, 6.688, 3.479], [5.334, 2.809, 4.133], [3.841, 1.276, 7.146], [3.768, 4.069, 1.352], [6.764, 7.561, 3.455], [7.397, 2.76, 8.764], [9.177, 5.672, 4.932], [1.421, 5.749, 4.049], [2.84, 3.497, 5.419], [3.543, 8.862, 7.69], [1.027, 5.797, 2.314], [4.896, 6.537, 8.874], [6.51, 8.939, 8.631], [4.713, 7.567, 1.079], [4.74, 1.198, 1.689], [7.686, 3.392, 5.624], [7.359, 8.491, 0.758], [7.362, 6.721, 0.808], [6.296, 3.631, 2.65], [4.639, 1.186, 3.444], [7.849, 4.277, 2.742], [5.574, 9.066, 0.913], [0.869, 4.159, 4.601], [5.474, 7.083, 6.068], [1.634, 8.006, 6.187], [1.304, 2.85, 6.04], [2.549, 8.536, 4.746], [7.537, 7.465, 8.511], [1.417, 4.154, 2.975], [2.101, 8.564, 1.268], [6.558, 5.915, 8.742], [6.043, 7.344, 7.734], [4.879, 8.35, 8.729], [9.015, 8.278, 3.775], [8.53, 5.779, 2.147], [5.635, 3.018, 8.79], [6.174, 6.222, 4.362], [1.23, 0.478, 2.251], [2.865, 6.263, 3.006], [2.704, 6.733, 4.855], [6.499, 0.905, 6.201], [0.162, 8.935, 5.745], [5.546, 8.92, 5.607], [8.912, 2.41, 6.31], [3.53, 5.83, 7.858], [1.352, 7.598, 0.03], [3.552, 0.166, 5.881], [2.847, 2.96, 7.11], [5.278, 4.731, 3.702], [4.267, 7.35, 7.375], [6.55, 4.264, 6.399], [3.812, 4.953, 2.858], [5.995, 1.988, 2.586], [3.43, 2.413, 1.247], [3.554, 2.339, 4.121], [3.144, 1.447, 2.625], [3.879, 3.964, 8.064], [3.981, 4.518, 6.435], [3.311, 5.104, 0.052], [8.553, 1.833, 7.898], [5.44, 1.846, 7.222], [8.208, 3.66, 7.372], [7.82, 5.805, 3.74], [2.188, 9.065, 8.812], [5.462, 5.348, 5.612], [6.697, 4.31, 8.128], [0.15, 4.309, 1.823], [2.834, 3.368, 2.695], [5.327, 3.612, 7.301], [4.43, 9.118, 4.374], [6.309, 7.661, 1.839], [3.877, 6.198, 6.04], [2.094, 6.622, 1.303], [1.02, 0.088, 4.008], [5.187, 2.92, 1.158], [5.241, 4.829, 1.962], [6.134, 2.584, 5.601], [2.883, 1.817, 5.803], [2.01, 6.103, 8.778], [5.761, 6.12, 1.08], [5.375, 7.746, 4.438]], "H": [[0.949, 1.211, 4.355], [8.569, 6.396, 1.023], [9.138, 2.204, 3.196], [1.476, 0.696, 8.543], [8.469, 7.456, 7.787], [1.559, 3.057, 7.376], [0.204, 7.602, 9.244], [2.758, 2.228, 0.29], [0.135, 1.624, 8.694], [9.017, 6.055, 6.041], [2.94, 0.071, 0.558], [0.263, 7.678, 5.921], [9.056, 4.467, 7.587], [7.853, 1.381, 4.128], [8.297, 9.099, 1.169], [7.716, 8.565, 3.843], [7.015, 1.392, 2.477], [7.763, 2.745, 0.621], [1.604, 1.553, 5.837], [0.576, 1.255, 1.66], [1.118, 0.004, 6.512], [0.297, 3.891, 0.724], [1.127, 5.343, 8.522]]}}, "notes_on_the_results": {"known_limit": "A later test found that the cells of amorphous B₈₀H₂₀ at 2.102 g/cm³ (a packing of 95) have partly unmixed. On average, B is 96% of the atoms in a cell's richer half and 63% in the other, where a random mix would give about 86% and 74%. The means over the cells may therefore depend on their size, and needn't be a uniform film's. "}, "run_times": ["melt and quenches on learned NEPs in LAMMPS, and an anneal on PET-MAD-S 1.6, 6 runs (114 to 116 atoms): 6,205 to 6,564 s each on 4 vCPUs (AMD EPYC).", "r²SCAN+rVV10 relaxation in VASP, 6 runs (114 to 116 atoms): 349 to 905 s each on 16 vCPUs (AMD EPYC, Intel Xeon).", "r²SCAN response to a field in VASP, 3 runs (114 to 116 atoms): 312 to 834 s each on 16 vCPUs (AMD EPYC, Intel Xeon).", "r²SCAN+rVV10 force constants in VASP, 3 runs (114 to 116 atoms): 403 to 1,521 s each on 16 vCPUs (AMD EPYC, Intel Xeon).", "r²SCAN+rVV10 elastic constants in VASP, 6 runs (114 to 116 atoms): 326 to 847 s each on 16 vCPUs (AMD EPYC, Intel Xeon).", "HSE06 levels in VASP, 4 runs (114 to 116 atoms): 30 to 47 s each on 16 vCPUs (AMD EPYC, Intel Xeon).", "r²SCAN optical spectrum in VASP, 4 runs (114 to 116 atoms): 125 to 150 s each on 16 vCPUs (AMD EPYC, Intel Xeon).", "r²SCAN response to a field in VASP, with no result: 1,708 s on 16 vCPUs (AMD EPYC)."]}